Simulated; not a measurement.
{"subject": "GaAs with P on 6.25% of the As sites (1.4×10²¹ cm⁻³)", "series": ["Dopants on 6.25% of the As sites of GaAs (1.4×10²¹ cm⁻³)", "P on As in GaAs"], "host": {"name": "GaAs", "space_group": "F-43m", "conventional_vectors_ang": {"a": [5.668, 0.0, 0.0], "b": [0.0, 5.668, 0.0], "c": [0.0, 0.0, 5.668]}, "about": "Its lattice was relaxed beforehand in our DFT code, with r²SCAN.", "conduction_edge_at": "Γ", "valence_edge_at": "Γ"}, "cell": {"about": "One neutral dopant in a periodic cell with the undoped lattice, so the dopants form an ordered array, all of them substitutional, with no pairs, clusters or compensating defects. It doesn't show whether so much can be dissolved, or how much of it would be active in a real sample. In particular, one neutral dopant can't form a negative DX centre by taking another's electron.", "formula": "Ga16As15P", "nearest_dopants_apart_ang": 9.8, "vectors_ang": [[-5.668, 5.668, 5.668], [5.668, -5.668, 5.668], [5.668, 5.668, -5.668]]}, "structure": {"method": "r²SCAN in VASP 6.6.1 (our patched build), on a k-mesh of 3×3×3, through Γ, with our own optimiser. PBEsol first relaxed 6 starts with no symmetry in a cell of 64 atoms: the dopant on its site, with its neighbours moved out or in, with a bond broken in either of two ways, and shaken. r²SCAN then relaxed the lowest few there, each with the symmetry that it nearly had, and the best once more with no symmetry and a bond stretched. The lowest, and up to three others that might be lower at this concentration, were then relaxed in this cell. A form with less symmetry is taken only if it's lower by about 0.03 eV. In r²SCAN, a dopant whose valence differs from the replaced atom's began with a moment, and unless one is given lost it, or was lower without it. A hybrid's own relaxation, which wasn't run, might trap a carrier that this leaves free.", "site": "As site, beside 4 Ga", "point_group": "-43m", "keeps_the_site's_symmetry": true, "dopant's_move_ang": 0.0, "bonds_ang": ["Ga 2.392", "Ga 2.392", "Ga 2.392", "Ga 2.392"], "the_replaced_atom's_bonds_ang": ["Ga 2.454", "Ga 2.454", "Ga 2.454", "Ga 2.454"], "atoms_near_the_dopant_ang": ["P 0.000 0.000 0.000", "Ga -1.381 -1.381 -1.381", "Ga 1.381 1.381 -1.381", "Ga 1.381 -1.381 1.381", "Ga -1.381 1.381 1.381", "As 0.004 -2.824 2.824", "As 0.004 2.824 -2.824", "As -2.824 0.004 2.824", "As 2.824 2.824 -0.004", "As 2.824 -0.004 2.824", "As -2.824 2.824 0.004", "As -0.004 2.824 2.824", "As -0.004 -2.824 -2.824", "As 2.824 0.004 -2.824", "As 2.824 -2.824 0.004", "As -2.824 -0.004 -2.824", "As -2.824 -2.824 -0.004"]}, "lattice_strain": {"method": "r²SCAN in VASP 6.6.1 (our patched build): the doped cell's stress, less the undoped cell's and corrected for the plane waves' cutoff and the forces left on its atoms, over the host's stiffness. This is the strain that would free the cell, to first order, averaged over the dopant's orientations. It includes the free carriers' own effect. The bands below are at the undoped lattice, and the gap's further change is the undoped host's under this strain, in r²SCAN.", "known_error": "Against measured lattices, for 17 dopants in Si, Ge, diamond, GaAs, GaSb and two oxides, the median error in the strain over the dopants' density was 0.25 Å³, or 9%, with every sign right, which passed our check. In those oxides, Nb's in SrTiO₃ was 1% too large, and Sn's in In₂O₃ 37% too small. It has no layered host.", "mean_linear_strain_percent": -0.247, "linear_strain_over_the_dopants'_density_ang3": -1.8, "gap's_further_change_eV": 0.059}, "bands": {"method": "Each method is a self-consistent run in VASP 6.6.1 (our patched build) on the structure above, with a Gaussian smearing of 0.08 eV and no spin–orbit coupling. Our own script unfolds its orbitals by projecting them on the host's Bloch states. A doped cell's band edge is where most of the weight of the host's edge state has gone, so the dopant's own states may lie in the gap beyond it. Where the dopant splits degenerate states, an edge or valley is the mean of those that fold onto one k-point of the cell. Changes are from the same cell with no dopant, and an edge's own shift is against the mean potential at the cores of the host's atoms beyond the dopant's neighbours. A share on an atom is that of the weight within all the atoms' spheres. Carriers count as free where over half of their orbital (or 35%, if that gives a whole number of them) lies on the host's few states nearest the edge, or nearly all on its nearest dozen, and the edge itself holds some. Two filled orbitals that share one such state evenly count as one. The plane waves reach 430 eV, with the PAW files As_GW, Ga_d_GW and P_GW. The array folds host states near the conduction edge onto each other, and the dopant's self-consistent potential mixes them. The scattering potential is the root-mean-square matrix element between those that first become nearly level, about 0.41 eV from the edge and 1.11 Å⁻¹ apart, times the cell's volume. Where a second band is nearly level at the same wavevector, the mean includes the element with it too, which may be zero by symmetry. In the Born approximation the rate of scattering between them goes as its square. It isn't a mobility, and says nothing of scattering between other states. It's left out where the dopant mixes them strongly with further levels.", "known_error": "For 11 isovalent dopants in tetrahedral hosts and In₂O₃, HSE06's change of gap, with the lattice free, always had the measured sign, and a median error of 0.02 eV, or 18% (15 to 34% in the meta-GGAs). It missed our check on the differences between one host's dopants. In our tests on F in ZnO and Al in Si, a cutoff of 620 eV with finer grids moved the meta-GGAs' change of gap, Fermi level and mass by at most 1%. For Al in 54 atoms of Si, a finer k-mesh moved HSE06's by 3%, 1% and under 1%. The array's shape matters. For 147 dopants in two shapes of cell, scaled to one concentration, r²SCAN's change of gap differed by a median of 0.012 eV (28% of it), and for one in ten by over 0.04 eV, or more than its own size. ", "HSE06, a screened hybrid": {"k_mesh": "2×2×2, shifted off Γ", "spin": "It was run without spin.", "outcome": "It gives no free carriers.", "undoped_gap_eV": 1.3, "gap_change_eV": 0.021, "conduction_edge": {"shift_eV": -0.007, "weight_kept_percent": 100, "on_the_dopant_percent": 3.5}, "valence_edge": {"shift_eV": -0.028, "weight_kept_percent": 99, "on_the_dopant_percent": 3.8}, "gap_between_the_cell's_filled_and_empty_bands_at_the_k_points_run_eV": 1.322, "next_valleys": [{"band": "conduction", "at": "L", "from_the_edge_when_undoped_eV": 0.414, "change_eV": -0.006}], "conduction_band_at_the_level_that_one_electron_for_each_dopant_would_reach": {"slope_over_the_undoped_band's": 0.99, "at_each_pair_of_k_points": [0.99, 0.99, 0.99, 0.99], "with_only_the_seven_nearest_put_down_to_the_array": 0.99, "with_the_array's_own_slowing": 0.99, "weight_kept_percent": 99, "on_the_dopant_percent": 2.9, "mostly_in_its_shell": "s", "on_the_replaced_atom_when_undoped_percent": 2.4}, "scattering_potential_for_electrons_eV_ang3": 2.0}, "r²SCAN, a meta-GGA": {"k_mesh": "6×6×6, shifted off Γ", "spin": "It was run without spin.", "outcome": "It gives no free carriers.", "gap_change_eV": 0.022, "conduction_edge": {"shift_eV": -0.004, "weight_kept_percent": 100, "on_the_dopant_percent": 3.3}, "valence_edge": {"shift_eV": -0.026, "weight_kept_percent": 99, "on_the_dopant_percent": 3.9}, "gap_between_the_cell's_filled_and_empty_bands_at_the_k_points_run_eV": 0.947, "next_valleys": [{"band": "conduction", "at": "L", "from_the_edge_when_undoped_eV": 0.411, "change_eV": -0.009}], "conduction_band_at_the_level_that_one_electron_for_each_dopant_would_reach": {"slope_over_the_undoped_band's": 0.99, "at_each_pair_of_k_points": [0.99, 0.99, 0.99, 0.99], "with_only_the_seven_nearest_put_down_to_the_array": 0.99, "with_the_array's_own_slowing": 0.99, "weight_kept_percent": 99, "on_the_dopant_percent": 3.0, "mostly_in_its_shell": "s", "on_the_replaced_atom_when_undoped_percent": 2.4}, "scattering_potential_for_electrons_eV_ang3": 2.0}, "TASK, a meta-GGA made for band gaps": {"k_mesh": "6×6×6, shifted off Γ", "spin": "It was run without spin.", "outcome": "It gives no free carriers.", "gap_change_eV": 0.036, "conduction_edge": {"shift_eV": 0.019, "weight_kept_percent": 100, "on_the_dopant_percent": 3.2}, "valence_edge": {"shift_eV": -0.017, "weight_kept_percent": 99, "on_the_dopant_percent": 3.9}, "gap_between_the_cell's_filled_and_empty_bands_at_the_k_points_run_eV": 1.572, "next_valleys": [{"band": "conduction", "at": "L", "from_the_edge_when_undoped_eV": 0.34, "change_eV": -0.021}], "conduction_band_at_the_level_that_one_electron_for_each_dopant_would_reach": {"slope_over_the_undoped_band's": 0.99, "at_each_pair_of_k_points": [0.99, 0.99, 0.99, 0.99], "with_only_the_seven_nearest_put_down_to_the_array": 0.98, "with_the_array's_own_slowing": 0.98, "weight_kept_percent": 99, "on_the_dopant_percent": 3.3, "mostly_in_its_shell": "p", "on_the_replaced_atom_when_undoped_percent": 2.4}, "scattering_potential_for_electrons_eV_ang3": 5.0}, "LAK, a meta-GGA made for gaps and bonding": {"k_mesh": "6×6×6, shifted off Γ", "spin": "It was run without spin.", "outcome": "It gives no free carriers.", "gap_change_eV": 0.021, "conduction_edge": {"shift_eV": -0.007, "weight_kept_percent": 100, "on_the_dopant_percent": 3.3}, "valence_edge": {"shift_eV": -0.029, "weight_kept_percent": 99, "on_the_dopant_percent": 3.8}, "gap_between_the_cell's_filled_and_empty_bands_at_the_k_points_run_eV": 1.426, "next_valleys": [{"band": "conduction", "at": "L", "from_the_edge_when_undoped_eV": 0.276, "change_eV": -0.006}], "conduction_band_at_the_level_that_one_electron_for_each_dopant_would_reach": {"slope_over_the_undoped_band's": 0.99, "at_each_pair_of_k_points": [0.99, 0.99, 0.99, 0.99], "with_only_the_seven_nearest_put_down_to_the_array": 0.99, "with_the_array's_own_slowing": 0.98, "weight_kept_percent": 99, "on_the_dopant_percent": 3.0, "mostly_in_its_shell": "s", "on_the_replaced_atom_when_undoped_percent": 2.4}, "scattering_potential_for_electrons_eV_ang3": 2.0}, "agreement": "The methods agree on the number of free carriers. At the undoped lattice the gap widens in HSE06, r²SCAN, TASK and LAK."}, "run_times": ["PBEsol relaxation of a doped cell in VASP, 6 runs (64 atoms): 225 to 380 s each on 8 vCPUs (AMD EPYC, Intel Xeon).", "r²SCAN relaxation of a doped cell in VASP, 2 runs (64 atoms): 317 to 5,646 s each on 32 vCPUs (AMD EPYC, Intel Xeon).", "r²SCAN relaxation of a doped cell in VASP (32 atoms): 468 s on 8 vCPUs (Intel Xeon).", "r²SCAN stress of the doped cell in VASP (32 atoms): 973 s on 16 vCPUs (AMD EPYC).", "r²SCAN stress of the undoped cell in VASP (32 atoms): 564 s on 16 vCPUs (Intel Xeon).", "r²SCAN bands of the doped cell in VASP (32 atoms): 584 s on 16 vCPUs (Intel Xeon).", "r²SCAN bands of the undoped cell in VASP (32 atoms): 612 s on 16 vCPUs (AMD EPYC).", "TASK bands of the doped cell in VASP (32 atoms): 620 s on 16 vCPUs (AMD EPYC).", "TASK bands of the undoped cell in VASP (32 atoms): 593 s on 16 vCPUs (AMD EPYC).", "LAK bands of the doped cell in VASP (32 atoms): 740 s on 16 vCPUs (Intel Xeon).", "LAK bands of the undoped cell in VASP (32 atoms): 510 s on 16 vCPUs (Intel Xeon).", "HSE06 bands of the doped cell in VASP (32 atoms): 1,209 s on 32 vCPUs (AMD EPYC).", "HSE06 bands of the undoped cell in VASP (32 atoms): 886 s on 32 vCPUs (AMD EPYC)."]}